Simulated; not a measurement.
{"formula": "YAg(SO4)2", "space_group": "R-3", "property": "orbital make-up of the electronic states", "method": {"name": "r²SCAN, with Löwdin's projections of the states", "program": "our DFT code", "known_error": "In our tests on 61 crystals, our DFT code and VASP agreed within 0.05 eV on a centre and 1 point on a share nine times in ten, but another choice of orbitals often changes a share by 10 to 60% of itself, and typically moves a centre by 0.1 eV, or by 0.3 for an early metal's d and 0.7 for a metal's p."}, "notes": ["Our DFT code projects the states on free atoms' orbitals, made orthogonal by Löwdin's method, and our own script averages over energy, so counts and shares are approximate.", "A shell's centre is the mean energy of the middle 80% of its filled states, over all its element's atoms, and its marks are the means around their 10% and 90% points. Its count includes its share of the bonds, so a formally empty shell has one too.", "What a shell has below the lowest energy that is counted, as in the 2s bands of N, O and F, is left out, so its count can be short.", "Energies are from the valence-band top, and states are counted down to −12 eV. A shell may have gaps between its marks, so its centre is a mean and needn't be a level. Weight in a distant band can pull a mark far out, and the centre too.", "The shares of the highest filled and the lowest empty state are means over any states that are degenerate with them. Those within 0.3 eV can differ, since a flatter band nearby can outweigh that state.", "The d shell of Y is wide enough to take in part of the neighbours' states, so its weight in the filled states can be too high.", "The remaining notes are on the crystal's structure and ground state.", "r²SCAN puts Cu's and Ag's filled d levels too high, so such a compound's gap is typically 0.8 to 1.5 eV too narrow, and can close."], "caution": "Some of these results are doubtful; see the notes after them.", "structure": {"cell": {"a": 4.992, "c": 21.536}, "sites": [["Ag", "3a", 0, 0, 0], ["Y", "3b", 0, 0, 0.5], ["S", "6c", 0, 0, 0.2542], ["O", "6c", 0, 0, 0.3213], ["O", "18f", -0.0016, 0.2783, 0.2292]], "relaxed_in": "r²SCAN", "starting_structure": "a calculated one from the Alexandria database"}, "values": {"filled_shells": {"Ag 4d": {"electrons_per_atom": 10.0, "centre_eV": -0.54, "lower_mark_eV": -1.5, "upper_mark_eV": -0.1}, "Y 4d": {"electrons_per_atom": 1.1, "centre_eV": -4.44, "lower_mark_eV": -8.4, "upper_mark_eV": -1.0}, "S 3p": {"electrons_per_atom": 1.2, "centre_eV": -6.41, "lower_mark_eV": -7.0, "upper_mark_eV": -4.3}, "O 2p": {"electrons_per_atom": 4.9, "centre_eV": -3.11, "lower_mark_eV": -7.0, "upper_mark_eV": -0.6}}, "shares_within_0.3_eV_of_the_valence_band_top_percent": {"Ag 4d": 58, "O 2p": 41, "the rest": 1}, "shares_within_0.3_eV_of_the_conduction_band_bottom_percent": {"O 2p": 5, "the rest": 95}, "shares_of_the_highest_filled_state_percent": {"O 2p": 51, "Ag 4d": 48, "the rest": 1}, "shares_of_the_lowest_empty_state_percent": {"O 2p": 3, "the rest": 97}}, "ground_state": {"method": "r²SCAN", "program": "our DFT code", "energy_above_hull_meV_per_atom": 51, "magnetic_order": "none"}, "notes_on_the_results": {"notes": ["The rest of the states lies in shells that aren't named, such as most elements' outer s, or in no orbital, as between the atoms. At the conduction-band bottom it is so large that the named shells are a poor description. Most metals' empty p shells aren't projected on, so their neighbours' counts and shares take in part of that weight.", "The remaining notes are on the crystal's structure and ground state.", "The crystal lies 51 meV per atom above another structure of this formula, one built by analogy with a form of NaErS₂O₈, in space group P2_1/m."]}, "run_times": {"this_property": ["Our DFT code, r²SCAN single point with density of states (12 atoms, 6×6×6 k-mesh, 13×13×13 k-mesh for the density of states): 11 s on 16 vCPUs (AMD EPYC)."]}}